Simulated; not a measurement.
{"material": "amorphous In₇₂Zn₁₆Sn₁₂ oxide", "family": "amorphous oxide semiconductors", "design": {"base": "In", "second": "Zn", "second_percent": 16, "third": "Sn", "third_percent": 12, "fourth": null, "fourth_percent": 0}, "nominal_atomic_percent": {"In": 29.03, "O": 59.68, "Sn": 4.84, "Zn": 6.45}, "method": "One cell of this glass, which learned potentials quenched from the melt and DFT then relaxed. One cell's values scatter about the glass's. Springs kept the hot anions from pairing. So fast a quench leaves more disorder than a real glass has, and the composition may really crystallise or unmix. VASP then calculated the cells in r²SCAN+rVV10 at one k-point, without spin. A cell counts as relaxed if no force is over 0.15 eV/Å. A learned potential proposes how the ions follow a strain or a field, and directions in which it slides are pinned. That can leave one cell's modulus a fifth too high. The moduli are Voigt's averages, an upper bound. Neighbours are counted within 1.32 times the cation's usual distance to its three nearest anions, and their means are over the cations. The mean bond length averages each kind of bond's median. The formation energy is from the elements' crystals and molecules, whose runs had their own cutoff and k-meshes, with no correction. The electrons' responses are plain r²SCAN's. ε∞ is from our DFT code, by perturbation theory on a 3×3×3 mesh, with the cells as VASP had relaxed them. The ions' part of κ is VASP's, with Born charges from a finite field at one k-point. The spectrum is VASP's, of independent electrons on a 3×3×3 mesh, with the empty bands raised by HSE06's shift. Tauc's line is fitted where α is 30,000 to 200,000 per cm, and no gap is given where it ends well below the cells' lowest transitions. The index is at 633 nm, from our DFT code's ε∞, with that spectrum's dispersion.", "check_against_measurements": {"summary": "Against measurements on dense films and bulk glasses of oxides and oxynitrides, this method's mean error, and its root-mean-square error in a change, were: density 1% low and 5% (45 cases); Young's modulus 18% low and 21% (29 cases); index 1% high and 3% (34 cases); dielectric constant κ 3% low and 37% (76 cases); Tauc gap 13% low and 23% (31 cases, and 1 with no value). Over amorphous materials of all sorts, they were 1% high and 2% for 50 bond lengths, and 1% high and 13% for 53 coordination numbers. No formation energy or thermal conductivity was compared. Those cases had ε∞ from VASP's finite field at one k-point, so the index and κ with our DFT code's ε∞ haven't been compared with measurements.", "properties": {"density": {"bar": "met", "least_change_taken_as_resolved": "12%"}, "Young's modulus": {"bar": "missed, with an error in a change of 21% (23% among films), against a bar of 11% and 64% for predicting no change", "least_change_taken_as_resolved": "26%"}, "refractive index": {"bar": "missed, with an error in a change of 4.1% among films, against a bar of 3.5% and 19% for predicting no change", "least_change_taken_as_resolved": "7%"}, "dielectric constant κ": {"bar": "missed, with an error in a change of 37% (45% among films), against a bar of 15% and 90% for predicting no change", "least_change_taken_as_resolved": "57%"}, "mean bond length": {"bar": "missed, with an error in a change of 2.7% among films, against a bar of 2% and 22% for predicting no change", "least_change_taken_as_resolved": "4%"}, "mean coordination number": {"bar": "missed, with an error in a change of 13% (15% among films), against a bar of 10% and 69% for predicting no change", "least_change_taken_as_resolved": "17%"}}}, "atoms_in_the_cell": {"In": 28, "O": 58, "Sn": 5, "Zn": 6}, "density_g_per_cm3": 6.57, "youngs_modulus_gpa": 96.101, "mean_coordination": 5.308, "mean_bond_length_angstrom": 2.116, "formation_energy_ev_per_atom": -1.738, "static_dielectric_constant": 16.168, "refractive_index": 2.182, "bulk_modulus_gpa": 110.293, "shear_modulus_gpa": 35.467, "electronic_dielectric_constant": 4.438, "hse06_gap_between_levels_at_gamma_ev": 2.114, "failures": [], "structure_from_the_learned_potential": {"cubic_cell_side_angstrom": 10.927, "positions_angstrom": {"In": [[7.586, 2.967, 0.092], [1.845, 2.536, 9.917], [6.804, 9.322, 4.78], [1.291, 6.77, 4.87], [6.993, 9.232, 8.198], [4.307, 6.504, 3.721], [1.021, 9.744, 4.118], [3.596, 7.611, 8.749], [10.424, 4.885, 0.026], [1.771, 10.232, 10.872], [6.974, 4.326, 5.396], [1.802, 1.949, 6.592], [7.459, 2.023, 7.915], [8.827, 6.97, 5.409], [10.222, 3.862, 4.848], [4.257, 10.773, 8.87], [6.76, 8.098, 0.392], [9.787, 8.166, 10.226], [1.156, 10.008, 7.416], [3.811, 9.56, 5.735], [5.008, 1.797, 5.937], [7.087, 1.504, 3.025], [10.396, 1.419, 1.791], [4.598, 2.288, 1.012], [7.322, 5.305, 2.36], [4.508, 9.879, 2.535], [6.954, 5.773, 8.497], [3.666, 4.877, 7.006]], "O": [[3.288, 6.891, 10.644], [8.974, 2.474, 6.449], [2.914, 10.583, 3.895], [8.015, 5.493, 6.78], [6.0, 6.308, 1.03], [9.002, 2.173, 9.467], [0.878, 5.833, 1.212], [10.08, 2.14, 3.73], [10.416, 8.184, 4.218], [5.447, 1.388, 7.977], [7.65, 8.411, 6.427], [4.879, 8.477, 4.118], [3.181, 9.255, 1.131], [2.95, 3.108, 8.074], [8.285, 10.654, 3.949], [5.434, 3.783, 6.733], [6.5, 9.652, 1.78], [1.865, 8.69, 5.897], [8.199, 0.053, 7.922], [2.516, 9.431, 9.047], [2.215, 6.209, 7.897], [8.58, 4.666, 0.782], [8.651, 10.014, 10.545], [0.398, 0.254, 5.683], [0.498, 3.769, 6.608], [5.021, 0.989, 2.641], [10.209, 6.296, 9.354], [8.811, 7.807, 1.185], [6.393, 3.346, 1.882], [6.754, 2.34, 4.847], [4.811, 8.963, 7.551], [10.706, 10.332, 2.493], [2.858, 2.667, 2.194], [3.864, 3.71, 10.573], [3.145, 0.95, 10.43], [8.663, 5.047, 4.158], [10.541, 9.458, 8.666], [5.821, 9.656, 9.927], [3.213, 2.575, 5.208], [2.139, 7.804, 3.234], [3.019, 0.233, 7.02], [0.534, 3.194, 0.991], [0.664, 8.5, 0.363], [7.625, 7.535, 9.424], [3.201, 6.013, 5.356], [3.346, 5.621, 2.088], [8.351, 1.362, 1.366], [0.568, 1.217, 8.297], [0.372, 3.941, 9.26], [5.48, 10.784, 5.35], [6.81, 3.779, 9.148], [7.806, 7.811, 3.704], [6.024, 5.49, 3.984], [0.24, 0.73, 10.841], [10.68, 6.353, 6.23], [6.055, 1.544, 10.621], [0.899, 4.839, 3.915], [4.91, 6.008, 8.398]], "Sn": [[0.412, 5.494, 7.898], [2.128, 7.439, 1.243], [9.745, 0.262, 9.349], [1.77, 4.312, 2.235], [9.176, 8.998, 2.776]], "Zn": [[9.501, 0.884, 5.176], [3.232, 1.515, 3.634], [4.419, 5.45, 0.303], [4.872, 3.101, 8.946], [10.244, 2.755, 7.934], [6.987, 10.886, 0.254]]}}, "structure_relaxed_by_dft": {"cubic_cell_side_angstrom": 10.904, "positions_angstrom": {"In": [[7.562, 2.973, 0.098], [1.852, 2.538, 9.892], [6.79, 9.285, 4.759], [1.31, 6.749, 4.87], [6.985, 9.219, 8.174], [4.328, 6.474, 3.683], [1.012, 9.712, 4.103], [3.595, 7.598, 8.728], [10.378, 4.88, 0.025], [1.77, 10.21, 10.857], [6.989, 4.288, 5.395], [1.8, 1.946, 6.57], [7.447, 2.029, 7.895], [8.817, 6.947, 5.39], [10.207, 3.841, 4.849], [4.256, 10.757, 8.856], [6.727, 8.087, 0.397], [9.757, 8.147, 10.202], [1.155, 9.987, 7.399], [3.805, 9.528, 5.718], [4.993, 1.779, 5.924], [7.06, 1.496, 3.018], [10.378, 1.413, 1.792], [4.571, 2.283, 1.008], [7.313, 5.324, 2.371], [4.501, 9.859, 2.539], [6.954, 5.762, 8.479], [3.67, 4.861, 6.98]], "O": [[3.276, 6.872, 10.616], [8.957, 2.489, 6.431], [2.9, 10.555, 3.886], [8.025, 5.472, 6.772], [5.924, 6.35, 1.122], [8.987, 2.181, 9.456], [0.858, 5.825, 1.206], [10.077, 2.122, 3.73], [10.376, 8.17, 4.207], [5.456, 1.364, 7.951], [7.655, 8.395, 6.41], [4.87, 8.444, 4.106], [3.179, 9.231, 1.134], [2.954, 3.097, 8.049], [8.271, 10.622, 3.939], [5.438, 3.758, 6.728], [6.5, 9.648, 1.796], [1.862, 8.663, 5.892], [8.193, 0.059, 7.907], [2.515, 9.42, 9.026], [2.218, 6.201, 7.869], [8.511, 4.72, 0.738], [8.638, 10.008, 10.531], [0.401, 0.256, 5.672], [0.516, 3.762, 6.596], [5.0, 0.994, 2.634], [10.172, 6.287, 9.319], [8.779, 7.782, 1.175], [6.364, 3.354, 1.876], [6.76, 2.304, 4.851], [4.817, 8.942, 7.529], [10.687, 10.305, 2.474], [2.807, 2.636, 2.163], [3.836, 3.707, 10.549], [3.146, 0.952, 10.42], [8.665, 5.033, 4.138], [10.519, 9.434, 8.65], [5.803, 9.626, 9.917], [3.211, 2.584, 5.188], [2.118, 7.796, 3.227], [3.027, 0.24, 6.995], [0.486, 3.198, 1.0], [0.66, 8.477, 0.353], [7.602, 7.526, 9.41], [3.217, 5.983, 5.325], [3.322, 5.591, 2.083], [8.331, 1.378, 1.365], [0.569, 1.216, 8.28], [0.385, 3.943, 9.248], [5.463, 10.755, 5.305], [6.802, 3.777, 9.135], [7.776, 7.764, 3.68], [6.016, 5.436, 3.997], [0.252, 0.737, 10.822], [10.665, 6.347, 6.221], [6.028, 1.549, 10.586], [0.9, 4.824, 3.92], [4.911, 5.999, 8.372]], "Sn": [[0.417, 5.486, 7.884], [2.121, 7.418, 1.241], [9.737, 0.272, 9.333], [1.743, 4.299, 2.228], [9.143, 8.978, 2.761]], "Zn": [[9.47, 0.868, 5.173], [3.21, 1.51, 3.62], [4.412, 5.435, 0.307], [4.871, 3.089, 8.93], [10.226, 2.766, 7.924], [6.967, 10.876, 0.255]]}}, "run_times": ["r²SCAN response to a field in our DFT code, 4 runs (97 to 104 atoms): 33 to 34 s each on one H100."]}